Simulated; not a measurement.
{"formula": "Co(VO)2(PO4)2·4H2O", "space_group": "P-1", "property": "lattice thermal conductivity", "of": {"temperature_K": 600}, "method": {"name": "the phonons' Boltzmann equation with three-phonon, four-phonon and isotope scattering but none by spins, and wave-like tunnelling between branches, on forces from r²SCAN+U", "program": "The DFT code, phono3py 4.13 and FourPhonon 1.3, with our own scripts for the force constants", "known_error": "In our tests near 300 K, some in PBEsol, crystals that were too anharmonic for this method or had imaginary modes came out at 0.3 to 4 times the measured value."}, "notes": ["The forces are those of the antiferromagnetic state that was calculated, at 0 K. Heat that the spins carry is left out, and so is their scattering of phonons. That scattering would lower the lattice's part, above all where the spins are disordered. In our test at 300 K, MnF₂, MnO and MnTe, and NiO and Fe₂O₃ with a U, came out at 0.7 to 1.4 times their measured conductivities, but Cr₂O₃ at 3.4 times.", "An element's sites are numbered in the order in which the structure lists them.", "Wavevectors q are in the reciprocal axes of the conventional cell.", "The remaining notes are on the crystal's structure and ground state.", "The crystal's structure is within 0.1 Å of space group I4/m.", "In our tests on oxides, the gap in r²SCAN with a U missed measured ones by 0.5 eV on average, and was about as often too wide as too narrow.", "r²SCAN+U can choose the wrong magnetic order, or give one to a crystal that really has none.", "With a U, an order of the d orbitals can distort a crystal far more than it really does."], "caution": "Some of these results are doubtful; see the notes after them.", "structure": {"cell": {"a": 6.252, "b": 6.252, "c": 7.977, "alpha": 112.9, "beta": 112.57, "gamma": 90.01}, "sites": [["Co", "1a", 0, 0, 0], ["V", "2i", 0.2756, 0.2764, 0.5533], ["H", "2i", 0.1179, 0.3042, 0.885], ["H", "2i", 0.2428, 0.4178, 0.1232], ["H", "2i", 0.2983, 0.7601, 0.8815], ["H", "2i", 0.4193, 0.8827, 0.1199], ["P", "2i", 0.2501, 0.7498, 0.5001], ["O", "2i", 0.0137, 0.2968, 0.6372], ["O", "2i", 0.1581, 0.1575, 0.3138], ["O", "2i", 0.1917, 0.2702, 0.002], ["O", "2i", 0.2698, 0.8097, 0.0023], ["O", "2i", 0.2952, 0.6211, 0.6372], ["O", "2i", 0.3387, 0.0147, 0.6367], ["O", "2i", 0.3806, 0.6598, 0.3637]], "relaxed_in": "r²SCAN+U (U = 2.3 eV on Co and 1 eV on V)", "starting_structure": "a measured one from the Crystallography Open Database"}, "values": {"conductivity_W_per_m_K": null}, "ground_state": {"method": "r²SCAN+U", "program": "dft", "energy_above_hull_meV_per_atom": 0, "magnetic_order": "antiferromagnetic", "kind_of_order_is_decided_in_this_method": false}, "notes_on_the_results": {"notes": ["Those differ slightly, which adds to the error of any difference between the runs, and can by itself fail a check.", "The conductivity isn't settled, since the calculation gives its phonons a mean width of 24.3% of their frequencies, counting none as over 100%, which is too wide for the method, whose limit is 8%. That width may be the method's error, since the crystal has stiff bonds, with phonons up to 3617 cm⁻¹, and where such bonds swing, as in a molecular ion, this method can overstate four-phonon scattering. Without four-phonon scattering, whose calculated rates are unsure once they are so high, the mean width would be 4.5%. The fitted force constants give no imaginary phonon.", "The solution itself came to 2.47 W/(m K), as a mean over directions. That and the figures below may be far off, and count as no values. In our tests, crystals that were too anharmonic mostly came out at 0.4 to 0.9 times their measured conductivities, but CuI at 4 times. The force constants were fitted to the forces in 70 randomly displaced supercells, with Born charges found by perturbation theory with PBEsol+U, on the crystal as relaxed in that, with a U of 3.32 eV on Co and 2.4 eV on V.", "By direction, the solution came to 2.12 W/(m K) along a, 2.10 along b and 2.85 along c, and its principal values are 2.10, 2.12 and 3.18. The lowest lies 5° from b.", "The heat capacity is 3.25 MJ/(m³ K). In displacements as large as classical thermal motion's, the cubic forces are 23% of the harmonic ones. The strongest bonds set that figure, which says little of a loosely held atom. Over all the modes, most of which carry little heat, the phonons' widths are on average 24.3% of their frequencies, and would be 4.5% without four-phonon scattering. Four-phonon collisions make 45% of the scattering of those that carry the heat.", "Half of the heat is carried by phonons below 91 cm⁻¹, and nine tenths below 344, in a spectrum that reaches 3617 and whose widest gap runs from 1613 to 3445. Half is carried by free paths of over 2.0 nm, in modes that hold 2.0% of the heat capacity. Half is carried by phonons that are faster than 2.7 km/s, and half by those that live longer than 0.81 ps. These medians follow whichever modes still carry the heat, so more scattering can raise them.", "By frequency, in steps of 50 cm⁻¹ from zero, the shares of the heat are 28, 24, 14, 8, 3, 5, 8, 1 and 4%, with 5% above 450. By branch, counted from the lowest at each wavevector, the first 6 carry 22, 15, 13, 3, 3 and 3%, and the other 75 together 41%.", "These are the 8 modes with the largest shares of the heat on this mesh of 245 wavevectors, each with its number of equivalent wavevectors, its frequency, speed and lifetime, and their joint share: branch 1 at q = (1/7, 0, 0), ×2, 27 cm⁻¹, 4.0 km/s, 8.6 ps, 3.3%; branch 1 at q = (0, 1/7, 0), ×2, 24 cm⁻¹, 4.6 km/s, 5.7 ps, 2.9%; branch 1 at q = (0, 1/7, −1/5), ×2, 31 cm⁻¹, 3.2 km/s, 8.4 ps, 2.3%; branch 1 at q = (1/7, 0, −1/5), ×2, 31 cm⁻¹, 3.2 km/s, 8.2 ps, 2.3%; branch 3 at q = (0, 0, 1/5), ×2, 64 cm⁻¹, 5.9 km/s, 2.5 ps, 2.2%; branch 2 at q = (0, 1/7, 0), ×2, 29 cm⁻¹, 3.4 km/s, 7.5 ps, 2.1%; branch 1 at q = (0, 0, 1/5), ×2, 22 cm⁻¹, 2.2 km/s, 17 ps, 2.1%; branch 2 at q = (1/7, 0, 0), ×2, 29 cm⁻¹, 3.3 km/s, 6.9 ps, 1.8%. The modes nearest Γ also stand for the longer waves that the mesh misses, so their shares, and those of the lowest frequencies, depend on the mesh. The four-phonon rates are sampled at random, so the lifetime and share of a mode that is scattered mostly that way can be far off.", "It would be 39% higher without four-phonon scattering, the same with one isotope of each element, and the same by relaxation times. Tunnelling between modes gives 63% of it, or 1.5 W/(m K), which is left out of the shares of the heat above. Our own correction for the longest sound waves, which phono3py's mesh samples poorly, gives 5% of the conductivity. In grains of 100 nm, whose walls scatter every phonon, it is 2.39 W/(m K), or 97% as much. That includes 1.5 W/(m K) of tunnelling, which was calculated again with the walls' scattering added to the modes' widths. Of the heat in those grains, tunnelling aside, half is carried below 106 cm⁻¹ and nine tenths below 376, and the lowest three branches carry 46%. With tunnelling, the conductivity within such a grain is 2.06 W/(m K) along a, 2.04 along b and 2.76 along c. Tunnelling isn't calculated again for the mean values without four-phonon scattering and with one isotope of each element, but is held at 1.5 W/(m K).", "By the fitted force constants, the lowest optical mode at Γ is 89 cm⁻¹, with 96% of its kinetic energy on O (26% on O4 and 26% on O3); and the lowest mode of the waves that double the cell, at q = (0, 0, 1/2), is 45 cm⁻¹, moving the atoms mostly along a, with 47% of its kinetic energy on O (11% on O1 and 11% on O7), 32% on V and 20% on P. A mode can be low because its atoms are heavy, so these shares needn't show which atom is held most loosely.", "At 600 K its phonons are strongly damped. Heat then also shifts their frequencies, which is left out, and can change the value by a third or more. The widths and the four-phonon share may be too high, and the conductivity too low, since the crystal has stiff bonds, with phonons up to 3617 cm⁻¹, and where such bonds swing, as in a molecular ion, this method can overstate four-phonon scattering. Hydrogen's zero-point motion is large, and its effect on the force constants is left out. In our test, r²SCAN gave LiH 1.5 times its measured conductivity, and NaH 3 times a pressed pellet's.", "A separate calculation of its harmonic spectrum, by frozen waves, found no imaginary mode at its own wavevectors.", "The remaining notes are on the crystal's structure and ground state.", "The crystal's relaxation began in space group I4/m with 27 atoms in the primitive cell, and didn't keep that symmetry.", "The magnetic order is undecided, since the lowest states are too close to rank with confidence.", "The gap depends on the order: in r²SCAN+U and on the same k-points, another state, with a net moment of 5.0 μB per formula unit, has a gap that is 0.21 eV narrower."]}, "run_times": {"this_property": ["Drawing of randomly displaced supercells: 10 s on 4 vCPUs (AMD EPYC).", "r²SCAN+U single point, 65 runs (spin-polarised): from 36 s (162 atoms, 1 k-point) to 19 min (270 atoms, 6 k-points) on 16 vCPUs, summing to 4.8 h.", "r²SCAN+U single point, with its SCF unconverged, 8 runs (spin-polarised): from 18 min (216 atoms, 2 k-points) to 4.1 h (270 atoms, 6 k-points) on 16 vCPUs, summing to 9.6 h.", "r²SCAN+U single point, 8 runs (spin-polarised): from 27 min (216 atoms, 2 k-points) to 2.2 h (270 atoms, 6 k-points) on 32 vCPUs, summing to 9.2 h.", "r²SCAN+U single point (270 atoms, 1 k-point, spin-polarised): 30 min on 16 vCPUs (AMD EPYC).", "PBEsol+U single point, 3 runs (54 atoms, spin-polarised): from 18 s (3×3×3 k-mesh) to 36 s (72 k-points) on 16 vCPUs (AMD EPYC), summing to 75 s.", "PBEsol+U search for the lowest filling of the orbitals (54 atoms, 8 k-points, spin-polarised, light settings): 5.6 min on 4 vCPUs (AMD EPYC).", "PBEsol+U relaxation (54 atoms, 3×3×3 k-mesh, spin-polarised, 9 steps): 58 s on 16 vCPUs (AMD EPYC).", "PBEsol+U single point with band energies, 2 runs (54 atoms, 72 k-points, spin-polarised): 20 s (bands at 5 k-points) and 39 s (bands at 46 k-points) on 16 vCPUs (AMD EPYC).", "PBEsol+U DFPT permittivity and Born charges with their ground state (54 atoms, 36 k-points, further k-points of its own for the field's response, spin-polarised): 3.6 min on 16 vCPUs (AMD EPYC).", "phono3py and FourPhonon, phonon Boltzmann transport with three-phonon scattering and randomly sampled four-phonon processes, after a fit of force constants to given forces (27 atoms, 245 three-phonon q-points): 32 min on 16 vCPUs (AMD EPYC).", "Together these used 542 vCPU-hours."]}}